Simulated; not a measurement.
{"formula": "Zr3Pd2CuZn3", "space_group": "P-62m", "property": "orbital make-up of the electronic states", "method": {"name": "r²SCAN, with Löwdin's projections of the states", "program": "our DFT code", "known_error": "In our tests on 61 crystals, our DFT code and VASP agreed within 0.05 eV on a centre and 1 point on a share nine times in ten, but another choice of orbitals often changes a share by 10 to 60% of itself, and typically moves a centre by 0.1 eV, or by 0.3 for an early metal's d and 0.7 for a metal's p."}, "notes": ["Our DFT code projects the states on free atoms' orbitals, made orthogonal by Löwdin's method, and our own script averages over energy, so counts and shares are approximate.", "A shell's centre is the mean energy of the middle 80% of its filled states, over all its element's atoms, and its marks are the means around their 10% and 90% points. Its count includes its share of the bonds, so a formally empty shell has one too.", "In our tests against measurement (in arXiv:1505.05245 and arXiv:2007.11150), r²SCAN put the d states of Zn and Cd 1.6 to 3.2 eV too high.", "Energies are from the Fermi level, and states are counted down to −12 eV, or −17 for Zr 4d and Zn 3d. A shell may have gaps between its marks, so its centre is a mean and needn't be a level. Weight in a distant band can pull a mark far out, and the centre too.", "Densities of states are of both spins, and are converged to about 5%, except beside narrow peaks and in dips. Those at the Fermi level are averaged over about 0.1 eV, so beside a steep edge they take in its tail.", "The rest of the states lies in shells that aren't named, such as most elements' outer s, or in no orbital, as between the atoms. Most metals' empty p shells aren't projected on, so their neighbours' counts and shares take in part of that weight."], "values": {"filled_shells": {"Zr 4d": {"electrons_per_atom": 3.2, "centre_eV": -2.21, "lower_mark_eV": -5.3, "upper_mark_eV": -0.3}, "Pd 4d": {"electrons_per_atom": 9.2, "centre_eV": -4.11, "lower_mark_eV": -5.1, "upper_mark_eV": -3.0}, "Cu 3d": {"electrons_per_atom": 9.7, "centre_eV": -3.34, "lower_mark_eV": -4.2, "upper_mark_eV": -2.7}, "Zn 3d": {"electrons_per_atom": 9.9, "centre_eV": -7.22, "lower_mark_eV": -7.4, "upper_mark_eV": -6.9}}, "states_at_the_fermi_level_per_eV_per_atom": 0.64, "mean_states_per_eV_per_atom_in_ranges_from_the_fermi_level": {"−1.5 to 0 eV": 0.59, "−0.3 to 0 eV": 0.74, "0 to 0.3 eV": 0.61, "0 to 1.5 eV": 0.61}, "shares_at_the_fermi_level_percent": {"Zr 4d": 59, "Pd 4d": 5, "Cu 3d": 2, "Zn 3d": 1, "the rest": 33}, "states_at_the_fermi_level_per_eV_per_atom_of_its_element": {"Zr 4d": 1.13, "Pd 4d": 0.16, "Cu 3d": 0.11, "Zn 3d": 0.011}}, "structure": {"cell": {"a": 7.114, "c": 3.464}, "sites": [["Zr", "3f", 0.402, 0, 0], ["Pd", "2d", "1/3", "2/3", 0.5], ["Cu", "1a", 0, 0, 0], ["Zn", "3g", 0.7461, 0, 0.5]], "relaxed_in": "r²SCAN", "starting_structure": "a calculated one from the Alexandria database"}, "ground_state": {"method": "r²SCAN", "program": "our DFT code", "energy_above_hull_meV_per_atom": 1, "magnetic_order": "none"}, "notes_on_the_results": {"notes": ["Within 1.5 eV of the Fermi level the density of states, per eV and atom and averaged over about 0.1 eV, is highest (0.96) at +1.45 eV. Within 1.5 eV of the Fermi level it is lowest (0.23) at +1.00 eV."]}, "run_times": {"this_property": ["Our DFT code, r²SCAN single point with density of states (9 atoms, 360 k-points, 2,299-point k-mesh for the density of states): 21 s on 16 vCPUs (AMD EPYC)."]}}